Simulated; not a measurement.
{"molecule": "Cu(Me-amd)2", "what": "The cross section and rate for the ionisation of bis(N,N'-dimethylacetamidinato)copper by electrons, with its polarisability, in the gas", "formula": "C8H18CuN4", "ligands": {"Me-amd": "N,N'-dimethylacetamidinato"}, "about": "Each species is calculated as one molecule in vacuum, in its lowest form found. Molecules are chosen to fill series, and some have never been made.", "series": ["The ions of M(Me-amd)2, in the gas", "The ions of CuX2, in the gas", "The ions of Cu(OH)₂₋ₙ(Me-amd)ₙ, in the gas"], "method": {"structure": "The lowest form found of the neutral, a doublet, from starts that the learned potential OrbMol-v2 proposed. It was relaxed in ωB97X-D3(BJ), in PySCF.", "cross_section": "The binary-encounter-Bethe (BEB) model of Kim and Rudd (Phys. Rev. A 50, 3954), a formula with no fitted constant, on the binding and kinetic energies of Hartree–Fock orbitals from PySCF 2.15.1. Those are in def2-TZVP. The level with the largest share (99%) of the orbital that ωB97X-D3(BJ)'s ion lacks is moved to ωB97M-V's vertical ionisation energy, as is any that lies above that, and the others keep Hartree–Fock's energies, which are often too deep. The rates depend strongly on those levels, so they're rougher than the peak. It's the total over all the ions that a collision gives, but leaves out excitation followed by autoionisation. Orbitals of like energies are listed together. Atoms beyond Ne have that basis uncontracted, and SBKJC core potentials, after Huo and Kim (Chem. Phys. Lett. 319, 576). Ionisation from those cores is left out.", "on_G₀W₀'s_levels": "The same sum, on ωB97X-D3(BJ)'s orbitals in that basis, with their binding energies from PySCF's G₀W₀ (density-fitted, by analytic continuation), and with no level moved. Each estimates a band of the photoelectron spectrum, without spin–orbit coupling, though beyond about 20 eV a real band often breaks up into satellites. Levels that DFT puts deeper than 40 eV only keep DFT's energies, and are marked so. A level's make-up is Löwdin's, in the free atoms' orbitals. Each spin has levels of its own, which only roughly stand for the ion's multiplets.", "dipole_and_polarisability": "ωB97M-V without its VV10 term, in PySCF, with all electrons in x2c-TZVPPall and diffuse functions. The polarisability is the electronic part alone, from the dipole in small static fields."}, "checks_against_measurements": ["On 1 measured peak cross section of a transition metal's compound, BEB on Hartree–Fock's levels is off by 0.30 Å² (2.0%), but that is too few to judge. BEB on G₀W₀'s levels is off by 9.7%.", "The rates, and the cross sections away from the peak, aren't checked.", "On 23 measured first photoelectron bands of transition metals' compounds (mostly closed shells), G₀W₀ is off by a mean of 0.25 eV (2.6%) and at most 0.7 eV, which passes the limit of 5% that was set beforehand. Their deeper levels aren't checked.", "On 16 measured polarisabilities (of hydrides, halides, three metallocenes and OsO4), ωB97M-V is off by a mean of 0.31 Å³ (3.6%), which passes the limit of 6% that was set beforehand, as do its trends. It had no case like this one, so this counts as unchecked."], "vertical_ionisation_energy_eV": {"ωB97M-V": 7.0, "PBE0-D3(BJ)": 6.68, "r²SCAN-D4": 6.35, "B2GP-PLYP-D3(BJ)": 7.09}, "Hartree–Fock_orbitals_[binding_eV,kinetic_eV,electrons]": [[8.0, 46.5, 2, "moved to the ionisation energy"], [8.1, 46.2, 2], [10.1, 79.2, 1], [10.6, 46.7, 2], [11.7, 42.6, 1], [11.8, 48.8, 3], [11.9, 43.3, 3], [12.2, 33.3, 2], [14.2, 38.9, 3], [14.3, 39.4, 1], [14.8, 31.7, 5], [15.0, 28.4, 5], [15.2, 49.1, 1], [15.4, 26.5, 2], [15.4, 29.8, 2], [15.4, 34.8, 1], [15.8, 195.6, 1], [16.2, 105.1, 1], [16.5, 47.5, 1], [16.7, 25.8, 2], [16.7, 130.3, 1], [16.8, 257.7, 1], [17.0, 164.6, 1], [17.1, 42.9, 1], [17.4, 33.7, 5], [17.4, 170.3, 1], [17.8, 210.4, 1], [18.1, 269.6, 1], [18.4, 241.7, 1], [18.6, 172.1, 1], [18.8, 42.1, 2], [19.1, 202.9, 1], [19.2, 47.8, 1], [19.3, 70.4, 1], [21.1, 234.7, 1], [23.5, 41.6, 3], [23.7, 56.2, 1], [25.7, 38.5, 4], [26.9, 38.3, 4], [30.8, 50.2, 4], [34.0, 49.1, 4], [93.3, 138.1, 2], [95.7, 138.2, 2], [98.5, 139.7, 2], [143.1, 72.5, 1], [146.4, 72.9, 1], [306.2, 436.0, 16], [421.9, 601.8, 8]], "BEB_cross_section_Å²": {"8 eV": 0.239, "10 eV": 1.04, "12 eV": 2.01, "15 eV": 4.36, "20 eV": 10.4, "30 eV": 19.9, "50 eV": 28.4, "70 eV": 30.6, "100 eV": 30.4, "200 eV": 24.9, "500 eV": 15.2, "1000 eV": 9.35}, "its_peak": {"eV": 80, "Å²": 30.8}, "BEB_rate_coefficient_for_Maxwellian_electrons_m³_per_s": {"kT = 2 eV": {"value": 1.3e-15, "with_the_methods'_highest_and_lowest_ionisation_energies": [1.3e-15, 1.7e-15]}, "kT = 3 eV": {"value": 7.6e-15, "with_the_methods'_highest_and_lowest_ionisation_energies": [7.4e-15, 8.9e-15]}, "kT = 5 eV": {"value": 4.2e-14, "with_the_methods'_highest_and_lowest_ionisation_energies": [4.1e-14, 4.5e-14]}, "kT = 10 eV": {"value": 2.1e-13, "with_the_methods'_highest_and_lowest_ionisation_energies": [2e-13, 2.1e-13]}}, "on_G₀W₀'s_levels": {"G₀W₀_levels_[binding_eV,kinetic_eV,electrons,make-up]": [[7.2, 59.4, 1, "83% N 2p"], [7.4, 47.0, 2, "86% N 2p"], [7.4, 56.8, 1, "84% N 2p"], [7.9, 128.0, 1, "52% N 2p"], [9.3, 48.5, 1, "64% N 2p"], [9.6, 48.6, 1, "62% N 2p, 20% C 2p"], [10.0, 136.3, 2, "40% Cu 3d, 26% N 2p"], [10.2, 44.4, 1, "66% N 2p"], [10.4, 111.3, 1, "31% C 2p, 28% N 2p"], [10.5, 87.7, 1, "38% N 2p"], [10.6, 44.4, 1, "63% N 2p"], [10.8, 254.0, 1, "95% Cu 3d"], [11.0, 80.5, 1, "37% N 2p, 26% Cu 3d"], [11.1, 166.7, 1, "57% Cu 3d"], [11.1, 258.3, 1, "94% Cu 3d"], [11.3, 34.2, 2, "42% C 2p, 36% N 2p"], [11.6, 213.6, 1, "75% Cu 3d"], [11.6, 258.9, 2, "94% Cu 3d"], [11.8, 152.5, 1, "55% Cu 3d, 20% C 2p"], [12.2, 184.1, 1, "67% Cu 3d"], [12.9, 53.2, 1, "52% C 2p, 27% H 1s"], [13.2, 42.5, 2, "50% C 2p, 26% N 2p"], [13.3, 39.9, 1, "51% C 2p, 26% N 2p"], [13.7, 168.4, 1, "57% Cu 3d"], [13.8, 33.0, 4, "54% C 2p, 33% H 1s"], [14.1, 30.0, 7, "58% C 2p, 33% H 1s"], [14.4, 27.7, 3, "55% C 2p, 31% H 1s"], [14.4, 31.0, 2, "56% C 2p, 29% H 1s"], [15.3, 26.3, 2, "56% C 2p, 20% H 1s"], [15.3, 31.4, 2, "55% C 2p"], [15.8, 35.7, 3, "52% C 2p, 24% N 2p"], [15.8, 61.8, 1, "40% C 2p, 25% N 2p"], [16.0, 31.7, 2, "50% C 2p, 25% N 2p"], [16.1, 46.7, 2, "44% C 2p, 28% N 2p"], [16.9, 42.8, 4, "38% C 2p"], [20.8, 43.7, 4, "30% C 2s, 30% H 1s"], [22.6, 39.0, 4, "39% C 2s, 26% H 1s"], [23.5, 39.6, 4, "50% C 2s, 26% H 1s"], [26.0, 50.6, 4, "43% N 2s, 24% C 2p"], [28.6, 49.8, 4, "41% N 2s, 34% C 2s"], [80.0, 137.6, 4, "100% Cu 3p", "DFT's"], [81.6, 138.4, 2, "100% Cu 3p", "DFT's"], [124.4, 72.2, 2, "99% Cu 3s", "DFT's"], [280.1, 435.5, 16, "99% C 1s", "DFT's"], [391.1, 601.3, 8, "100% N 1s", "DFT's"]], "BEB_cross_section_Å²": {"8 eV": 0.258, "10 eV": 1.21, "12 eV": 2.73, "15 eV": 5.89, "20 eV": 13.3, "30 eV": 24.1, "50 eV": 33.4, "70 eV": 35.7, "100 eV": 35.2, "200 eV": 28.9, "500 eV": 17.6, "1000 eV": 10.9}, "its_peak": {"eV": 78, "Å²": 35.8}, "BEB_rate_coefficient_for_Maxwellian_electrons_m³_per_s": {"kT = 2 eV": 1.6e-15, "kT = 3 eV": 9.6e-15, "kT = 5 eV": 5.2e-14, "kT = 10 eV": 2.5e-13}, "agreement": "Its first level, at 7.22 eV, is 3% above ωB97M-V's vertical ionisation energy. Its peak is 16% above that on Hartree–Fock's levels, and its rate at kT = 3 eV is 27% above theirs."}, "in_ωB97M-V": {"dipole_moment_D": 0.01, "mean_polarisability_Å³": 23.9}, "atoms_in_ωB97X-D3(BJ)_Å": "Cu 0.000 0.000 0.000; C 0.310 2.114 2.499; N 0.093 0.877 1.796; C -0.163 -0.274 2.402; C -0.256 -0.413 3.898; N -0.319 -1.255 1.528; C -0.610 -2.623 1.873; H 1.187 2.076 3.175; H -0.563 2.423 3.106; H 0.498 2.915 1.770; H -1.049 0.246 4.286; H 0.689 -0.093 4.364; H -0.471 -1.444 4.206; H -1.573 -2.739 2.406; H 0.179 -3.089 2.494; H -0.681 -3.214 0.948; C 0.610 2.623 -1.873; N 0.319 1.255 -1.528; C 0.164 0.273 -2.402; C 0.261 0.412 -3.898; N -0.094 -0.877 -1.796; C -0.306 -2.115 -2.499; H 0.686 3.213 -0.948; H -0.180 3.090 -2.491; H 1.571 2.738 -2.410; H 0.471 1.444 -4.206; H 1.058 -0.243 -4.283; H -0.681 0.087 -4.367; H -1.176 -2.078 -3.183; H -0.501 -2.914 -1.770; H 0.572 -2.426 -3.098", "run_times": ["ωB97X-D3(BJ) relaxations of a neutral species, with its vibrations, and its single points in four functionals and with spin–orbit coupling, and its ions at that structure, its Hartree–Fock orbitals and its dipole in small fields, in PySCF (31 atoms): 6,386 s on 16 vCPUs (AMD EPYC).", "ωB97X-D3(BJ) single points of a neutral and its cation, with the neutral's Hartree–Fock orbitals and G0W0 levels, in PySCF (31 atoms): 898 s on 16 vCPUs (AMD EPYC)."]}